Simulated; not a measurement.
{"fragment": "CH2CHI", "formula": "C2H3I", "face": "Mo(110)", "about": "Part of a network of reactions for the thermal atomic layer deposition of Mo on itself. The slab was cut from the crystal at rev-vdW-DF2's lattice (a = 3.149 Å), and is 6.7 Å thick, with its lowest 50% of atoms held. In rev-vdW-DF2's tests of this slab with Cl, CO and an adatom, a finer k-mesh than the energies' moved an energy of adsorption by up to 0.03 eV (1.5%), a wider cell (where the site was the same) by 0.02 eV (0.8%), and more held layers by 0.02 eV (0.9%), where the percentages are of those energies' mean size. ", "method": "Plane-wave PAW DFT. rev-vdW-DF2 made the structures and vibrations, from starts that learned potentials proposed, and r²SCAN+rVV10, optB88-vdW and RPBE are single points on those structures. optB88-vdW is close kin to rev-vdW-DF2, so their agreement shows little, and RPBE has no dispersion, so it binds large fragments too weakly. A star marks what is adsorbed. Each fragment is alone in its cell on a clean face, where a film that grows is crowded and rough. Energies are electronic, with no zero-point energy unless they say so. The slab is Mo64, with its lowest 32 atoms held, in a cell of 1.12 nm² by 25 Å, with a dipole correction. Its k-mesh is 2×2 shifted for structures and 3×3 for energies, which are extrapolated from a Gaussian smearing of 0.2 eV. Each energy had a search for lower electronic states. rev-vdW-DF2's also tested for a magnet, and the other methods have spin only where it found one. Free molecules and solids were relaxed in rev-vdW-DF2 too, in cells and meshes of their own, and each method has one cutoff for them and the slab. Atoms count as bonded within 1.22 times the sum of their covalent radii plus 0.1 Å, and hollows of different stacking aren't told apart. Wavenumbers are with the slab held still, so by the reduced mass the stretch of a bond to one of its atoms is too low, by up to about half where that atom is much the lighter.", "search": "The learned potential PET-MAD relaxed 112 starts, which were made by docking it at random sites. It then tried 64 changes to the lowest. Another learned potential relaxed 144 more starts. DFT relaxed 5 of the proposed structures.", "known_errors": ["Against 9 binding energies of H, O and small molecules on Ru, Rh and Ir, derived from measurements, the mean absolute error was 0.33 eV (29% of the mean size) in rev-vdW-DF2, 0.49 (43%) in r²SCAN+rVV10, 0.33 (29%) in optB88-vdW and 0.29 (25%) in RPBE. In rev-vdW-DF2, all of them were too strong. RPBE's error is mostly that of NH₃ and two alkanes, which it binds too weakly or not at all. In rev-vdW-DF2, 7 differences between them of over 0.2 eV (0.61 on average) were 25% off, and 100% had the right sign. So rev-vdW-DF2 missed our pass mark (0.2 eV and 25%, with differences under 50% off and 85% right in sign). Trends between faces are barely tested. No measured case had a halogen, a precursor or a large ligand, or was on Mo or a compound.", "A random 75 early fragments were searched again, about three times as hard and from another seed. In rev-vdW-DF2 that found a state over 0.1 eV lower (3% of a mean formation energy) in 6 of them, by at most 0.8 eV. The larger ones among them had had about 50 to 65 starts on PET-MAD, where later ones have 112."], "first_starts_that_became_something_else_on_PET-MAD": {"CH2CH* + I*": 78, "C2H2* + H* + I*": 31}, "outcome": "No minimum was found in which it stays whole. In rev-vdW-DF2 the lowest of its starts relaxed to C2H2* + H* + I*.", "run_times": ["a search for a fragment's poses with the learned potential PET-MAD (70 atoms): 453 s on 16 vCPUs (AMD EPYC).", "relaxations with a learned potential, and not DFT (70 atoms): 29 s on one shared H100.", "rev-vdW-DF2 relaxation of a slab, 6 runs (64 to 70 atoms): 29 to 608 s each on 16 vCPUs (AMD EPYC).", "rev-vdW-DF2 single point on a slab, with a search for lower electronic states, 2 runs (64 atoms): 20 to 281 s each on 16 vCPUs (AMD EPYC).", "r²SCAN+rVV10 single point on a slab, with a search for lower electronic states (64 atoms): 166 s on 16 vCPUs (AMD EPYC).", "optB88-vdW single point on a slab, with a search for lower electronic states (64 atoms): 41 s on 16 vCPUs (AMD EPYC).", "RPBE single point on a slab, with a search for lower electronic states (64 atoms): 45 s on 16 vCPUs (AMD EPYC)."]}